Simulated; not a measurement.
{"formula": "Cs2KScCl6", "space_group": "Fm-3m", "property": "Seebeck coefficient against doping and temperature", "of": {"carriers": "electrons"}, "method": {"name": "Boltzmann equation at a constant relaxation time, on HSE06's bands with spin–orbit coupling, as our own script fitted them to its levels and r²SCAN's", "program": "The DFT code and BoltzTraP2 26.3.1", "known_error": "In our only tests with gaps over 1 eV in r²SCAN, on three oxides and TiCoSb, whose gaps reach 2.2 eV, it fell short of all 14 measured coefficients, typically by a third."}, "notes": ["BoltzTraP2 interpolated the bands from 29 k-points that symmetry leaves distinct, and misses further points near the edges by about 1 meV.", "Each mass is that of one parabolic band with as many electrons and the same conductivity or Seebeck coefficient.", "While one sign of carrier conducts, the coefficient depends on how the relaxation time changes with energy, and not on its length. The second set of values has scattering in proportion to the density of states, which in doped crystals missed measurements by more, nearly always falling short, and sometimes had the wrong sign.", "Doping only moves the Fermi level in the static crystal's bands, which is crude at 10²¹ per cm³. Phonon drag and polarons are left out, and whether the crystal can be so doped or so heated isn't calculated.", "The remaining notes are on the crystal's structure and ground state.", "The gap of a halide in r²SCAN+rVV10 is typically 25 to 35% too narrow, by our tests."], "caution": "Some of these results are doubtful; see the notes after them.", "structure": {"cell": {"a": 10.805}, "sites": [["Cs", "8c", 0.25, 0.25, 0.25], ["K", "4a", 0, 0, 0], ["Sc", "4b", 0.5, 0.5, 0.5], ["Cl", "24e", 0.2708, 0, 0]], "relaxed_in": "r²SCAN+rVV10", "starting_structure": "a calculated one from the Materials Project"}, "values": {"net_doping_per_cm3": [1e+18, 1e+19, 1e+20, 1e+21], "seebeck_coefficient_microvolt_per_K": {"300 K": [-744, -546, -347, -148], "600 K": [-790, -592, -393, -193], "900 K": [-813, -614, -416, -215]}, "seebeck_coefficient_with_scattering_by_density_of_states_microvolt_per_K": {"300 K": [-724, -525, -327, -129], "600 K": [-772, -573, -374, -174], "900 K": [-798, -600, -401, -201]}, "conductivity_over_relaxation_time_1e18_per_ohm_m_s": {"300 K": [0.0099, 0.099, 0.98, 9.0], "600 K": [0.0067, 0.067, 0.66, 6.0], "900 K": [0.0047, 0.047, 0.47, 4.3]}, "fermi_level_above_the_conduction_band_bottom_eV": {"300 K": [-0.17, -0.11, -0.05, 0.02], "600 K": [-0.39, -0.27, -0.15, -0.03], "900 K": [-0.63, -0.45, -0.27, -0.09]}, "conductivity_mass_in_electron_masses": {"300 K": [2.9, 2.9, 2.9, 3.1], "600 K": [4.2, 4.2, 4.3, 4.7], "900 K": [6.0, 6.0, 6.0, 6.5]}, "seebeck_mass_in_electron_masses": {"300 K": [7.0, 7.0, 6.9, 6.0], "600 K": [5.0, 5.0, 4.9, 4.5], "900 K": [4.0, 4.0, 3.9, 3.6]}, "highest_power_factor_over_relaxation_time_1e10_W_per_m_K2_s": {"300 K": 21, "600 K": 22, "900 K": 20}, "doping_at_that_power_factor_per_cm3": {"300 K": 7e+20, "600 K": 1e+21, "900 K": 1e+21}, "seebeck_coefficient_at_that_power_factor_microvolt_per_K": {"300 K": -185, "600 K": -196, "900 K": -215}, "gap_of_these_bands_eV": 5.68}, "ground_state": {"method": "r²SCAN+rVV10", "program": "dft", "energy_above_hull_meV_per_atom": 0, "magnetic_order": "none"}, "notes_on_the_results": {"notes": ["The bands are r²SCAN's, corrected by a fit to HSE06's own levels at 25 k-points. Near the edges the fit misses a point that is left out of it by about 1 meV, on average.", "The bands have a gap of 5.68 eV, against a gap of 4.54 eV in r²SCAN with spin–orbit coupling.", "Within 0.3 eV of their bottom, the conduction bands have minima at X (one valley) and at Γ (one valley, shared by 2 bands, 0.01 eV higher). Valleys with a barrier of under 15 meV between them count as one.", "The highest power factor is sought among the dopings of 10¹⁷ to 10²¹ per cm³ that give the coefficient the carriers' own sign, and leave the Fermi level within 0.5 eV of the gap. At 900 K it is still rising at one of those limits."]}, "run_times": {"this_property": ["r²SCAN single point, 2 runs (10 atoms): 6 s (3×3×3 k-mesh) and 8 s (5×5×5 k-mesh) on 4 vCPUs (AMD EPYC).", "r²SCAN single point with band energies, 2 runs (10 atoms, 3×3×3 k-mesh): 6 s (bands at 6 k-points) and 9 s (bands at 21 k-points) on 4 vCPUs (AMD EPYC).", "r²SCAN+SOC single point with band energies, 2 runs (10 atoms, 3×3×3 k-mesh): 9 s (bands at 10 k-points) and 15 s (bands at 38 k-points) on 16 vCPUs (AMD EPYC).", "r²SCAN+SOC single point with band energies, 2 runs (10 atoms, 3×3×3 k-mesh): 11 s (bands at 3 k-points) and 14 s (bands at 5 k-points) on 4 vCPUs (AMD EPYC).", "Gaussian-process model of a hybrid's correction to the bands, 3 runs: 1 to 2 s each on 4 vCPUs (AMD EPYC), summing to 4 s.", "HSE06+SOC single point with band energies (10 atoms, 16 k-points, bands at 22 k-points, light settings): 71 s on 16 vCPUs (AMD EPYC).", "BoltzTraP2, band interpolation and Boltzmann transport (10 atoms, 12 bands, 29 irreducible k-points): 6 s on 4 vCPUs (AMD EPYC).", "BoltzTraP2, band interpolation and search for valleys (10 atoms, 12 bands, 29 irreducible k-points): 3 s on 4 vCPUs (AMD EPYC).", "Together these used 30 vCPU-minutes."]}}